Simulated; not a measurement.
{"formula": "LaHfTa3O11", "space_group": "C2", "property": "band gap under pressure", "method": {"name": "r²SCAN, from cells of slightly less and more volume with the shape and atoms relaxed, at 0 K", "program": "dft", "known_error": "In our tests of r²SCAN on nine mostly stiff crystals without moments, the gap's dE/d ln V was on average 1.0 eV from the measured one and its dE/dP 7 meV per GPa, though a soft crystal's error per GPa can be many times that."}, "notes": ["The slopes leave out spin–orbit coupling, which can change them.", "The remaining notes are on the crystal's structure and ground state.", "In a wide-gap oxide of Ti, V, Nb, Ta, Mo or W, the gap in r²SCAN is typically 0 to 15% below the measured edge of absorption, by our tests.", "With spin–orbit coupling a gap in r²SCAN is usually too narrow, so it needn't be nearer the real one than the gap without."], "caution": "Some of these results are doubtful; see the notes after them.", "values": {"gap_slope_with_pressure_meV_per_GPa": null, "gap_slope_with_log_volume_eV": null, "least_direct_gap_slope_with_log_volume_eV": null, "hydrostatic_bulk_modulus_GPa": null}, "structure": {"cell": {"a": 6.284, "b": 10.859, "c": 12.485, "beta": 90.17}, "sites": [["La", "2a", 0, 0, 0], ["La", "2b", 0, 0.3344, 0.5], ["Hf", "4c", 0.1782, 0.8478, 0.2487], ["Ta", "2a", 0, 0.3342, 0], ["Ta", "2b", 0, 0.9966, 0.5], ["Ta", "4c", 0.1387, 0.1697, 0.2516], ["Ta", "4c", 0.18, 0.4897, 0.2495], ["O", "4c", 0.0008, 0.3354, 0.2909], ["O", "4c", 0.0031, 0.0033, 0.7908], ["O", "4c", 0.091, 0.1979, 0.0951], ["O", "4c", 0.0943, 0.1384, 0.4057], ["O", "4c", 0.123, 0.5479, 0.7495], ["O", "4c", 0.137, 0.7933, 0.7511], ["O", "4c", 0.1526, 0.4535, 0.0952], ["O", "4c", 0.1577, 0.8825, 0.4124], ["O", "4c", 0.2515, 0.6635, 0.2509], ["O", "4c", 0.2415, 0.8549, 0.0862], ["O", "4c", 0.2452, 0.4818, 0.4051]], "relaxed_in": "r²SCAN", "starting_structure": "a guess, made by putting other elements into another crystal's structure, and relaxing or resizing it with learned potentials"}, "ground_state": {"method": "r²SCAN", "program": "dft", "energy_above_hull_meV_per_atom": 0, "band_gap_eV": 3.9, "band_gap_with_spin_orbit_eV": 3.77, "magnetic_order": "none"}, "notes_on_the_results": {"notes": ["Under pressure the cell's shape doesn't follow smoothly, so the numbers that follow may be far off, and don't count as results. With 2% less and more volume (steps of 0.02 in ln V), and the shape and atoms relaxed, the pressure changes by +3.66 and −3.38 GPa, which is a bulk modulus of 176 GPa. Each 1% of volume changes a by 0.40%, b by 0.37% and c by 0.23%, and the angles too. The r²SCAN gap changes by +63 meV when squeezed and by −50 meV when stretched. Those make no single slope. The squeezed side alone gives a dE/d ln V of −3.15 eV and the stretched side −2.50, and neither counts as a result. The least direct gap changes by +78 meV when squeezed and by −56 meV when stretched. Those make no single slope. The squeezed side alone gives a dE/d ln V of −3.91 eV and the stretched side −2.81, and neither counts as a result.", "The remaining notes are on the crystal's structure and ground state.", "The ground state's band edges weren't searched for again with spin–orbit coupling, so its gap with that may be too wide."]}, "run_times": {"this_property": ["r²SCAN relaxation in a fixed cell, 9 runs (32 atoms, 108 k-points): from 62 s (5 steps) to 1.8 min (6 steps) on 16 vCPUs (AMD EPYC), summing to 13 min.", "r²SCAN single point with band energies, 3 runs (32 atoms, 24 k-points): from 15 s to 22 s (both of those: bands at 38 k-points) on 16 vCPUs (AMD EPYC), summing to 58 s.", "Together these used 3.7 vCPU-hours."]}}